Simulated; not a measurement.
{"formula": "AsP2", "space_group": "C2/m", "property": "electric field gradients and quadrupole couplings", "method": {"name": "r²SCAN+rVV10", "program": "dft", "known_error": "In our tests on 74 crystals, 83 quadrupole couplings of various elements lay typically 10% from the measured ones, and within 25% four times in five, though small ones can be far off."}, "notes": ["The gradients are for atoms at rest. Vzz is the tensor's principal value of largest size. A coupling is the size of eQVzz/h, for the isotope's tabulated quadrupole moment Q (Stone, IAEA, INDC(NDS)-0833, 2021). A site's number counts its element's sites in the structure's order."], "caution": "Some of these results are doubtful; see the notes after them.", "structure": {"cell": {"a": 13.883, "b": 3.142, "c": 8.013, "beta": 127.44}, "sites": [["As", "4i", 0.111, 0, 0.1006], ["P", "4i", 0.1162, 0, 0.8132], ["P", "4i", 0.4809, 0, 0.618]], "relaxed_in": "r²SCAN+rVV10", "starting_structure": "a calculated one from the Alexandria database"}, "values": {"sites": {"As": {"Vzz_1e21_V_per_m2": -12.9, "asymmetry": 0.53, "Vzz_axis": "at 61° to its shortest bond (to P)", "isotope": "75As", "quadrupole_coupling_size_MHz": 97.3, "highest_NQR_line_MHz": 50.9}, "P1": {"Vzz_1e21_V_per_m2": -6.7, "asymmetry": 0.08}, "P2": {"Vzz_1e21_V_per_m2": -6.27, "asymmetry": 0.11}}}, "ground_state": {"method": "r²SCAN+rVV10", "program": "dft", "energy_above_hull_meV_per_atom": 123, "magnetic_order": "none"}, "notes_on_the_results": {"notes": ["By Löwdin's projections, As's p orbital along the axis of Vzz holds 1.15 electrons, and the two across it 0.98 each on average. These counts move charge from anions to cations, so they compare only between sites with like neighbours, and to about 0.03 electron. In our tests an imbalance of under 0.2 electron followed the gradient poorly.", "At P1 and P2, a coarser mesh of k-points may change the gradient by up to a quarter, or by 0.04 × 10²¹ V/m² where it is small."]}, "run_times": {"this_property": ["r²SCAN+rVV10 single point with electric field gradients, 2 runs (6 atoms): 8 s (1,280 k-points) and 19 s (3,000 k-points) on 16 vCPUs (AMD EPYC).", "r²SCAN+rVV10 single point (6 atoms, 648 k-points): 7 s on 16 vCPUs (AMD EPYC).", "Together these used 9.1 vCPU-minutes."]}}